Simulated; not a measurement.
{"formula": "BaCu2H4", "space_group": "Cc", "property": "effective masses", "method": {"name": "r²SCAN without spin–orbit coupling or phonons, as the bare bands' conductivity masses, averaged over each edge's carriers at 300 K", "program": "The DFT code and BoltzTraP2 26.3.1", "known_error": "In our tests against HSE06 with spin–orbit coupling, r²SCAN's mean masses were 8% off for the electrons of 12 semiconductors and 13% off for the holes of nine, which were mostly too light."}, "notes": ["A carrier's mass is the harmonic mean over directions.", "The distance to the next band is the least at one k-point, among the states within 0.1 eV of the edge.", "Coordinates of k are in the reciprocal axes of the conventional cell.", "The remaining notes are on the crystal's structure and ground state.", "The gap in r²SCAN is typically 20 to 30% too narrow, by our tests."], "values": {"electron_mass_mₑ": 0.65, "electron_masses_by_direction_mₑ": {"at 5° from c": 0.41, "at 5° from the normal to the bc plane": 0.73, "along b": 1.3}, "electron_density_of_states_mass_mₑ": 1.2, "effective_density_of_conduction_states_at_300_K_per_cm3": 3.3e+19, "conduction_bottom_at": "near k = (0.13, 0.99, 0.08)", "distance_to_the_next_conduction_band_eV": 0.12, "hole_mass_mₑ": 1.1, "hole_masses_by_direction_mₑ": {"at 14° from the normal to the ab plane": 0.75, "at 14° from a": 0.97, "along b": 2.4}, "hole_density_of_states_mass_mₑ": 2.0, "effective_density_of_valence_states_at_300_K_per_cm3": 7.1e+19, "valence_top_at": "near k = (0.43, 0, −0.33)", "distance_to_the_next_valence_band_eV": 0.64}, "structure": {"cell": {"a": 6.752, "b": 12.732, "c": 5.157, "beta": 126.46}, "sites": [["Ba", "4a", 0, 0.1375, 0], ["Cu", "4a", 0.0218, 0.4925, 0.0821], ["Cu", "4a", 0.3925, 0.169, 0.7926], ["H", "4a", 0.1378, 0.2502, 0.581], ["H", "4a", 0.2195, 0.4858, 0.9825], ["H", "4a", 0.2686, 0.0628, 0.8402], ["H", "4a", 0.4715, 0.1449, 0.548]], "relaxed_in": "r²SCAN", "starting_structure": "a calculated one from the Alexandria database"}, "ground_state": {"method": "r²SCAN", "program": "dft", "energy_above_hull_meV_per_atom": 48, "magnetic_order": "none"}, "run_times": {"this_property": ["r²SCAN single point with band energies, 5 runs (14 atoms, 63 k-points): from 10 s (bands at 245 k-points) to 22 s (bands at 320 k-points) on 16 vCPUs (Intel Xeon), summing to 78 s.", "r²SCAN single point with band energies (14 atoms, 63 k-points, bands at 2 k-points): 20 s on 4 vCPUs (Intel Xeon).", "BoltzTraP2, band interpolation and Boltzmann transport (14 atoms, 3 bands, 583 irreducible k-points): 7 s on 4 vCPUs (AMD EPYC).", "Together these used 23 vCPU-minutes."]}}